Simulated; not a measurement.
{"formula": "La4CoSn2", "space_group": "P2_1/m", "property": "electric field gradients and quadrupole couplings", "method": {"name": "r²SCAN", "program": "dft", "known_error": "In our tests on 74 crystals, 83 quadrupole couplings of various elements lay typically 10% from the measured ones, and within 25% four times in five, though small ones can be far off."}, "notes": ["The gradients are for atoms at rest. Vzz is the tensor's principal value of largest size. A coupling is the size of eQVzz/h, for the isotope's tabulated quadrupole moment Q (Stone, IAEA, INDC(NDS)-0833, 2021). A site's number counts its element's sites in the structure's order.", "Spin–orbit coupling is left out, which can move the gradients at and beside Sn. In our tests it moved some heavy elements' by next to nothing, and Bi's in Bi₂Se₃ by over half.", "The remaining notes are on the crystal's structure and ground state.", "r²SCAN puts the magnetic metals Cr, Fe and Co too low in energy beside many of their compounds, so one that has been made can seem unstable, most of all where that element is among its competing phases."], "values": {"sites": {"La1": {"Vzz_1e21_V_per_m2": 10.8, "asymmetry": 0.23, "isotope": "139La", "quadrupole_coupling_size_MHz": 53.8, "highest_NQR_line_MHz": 11.5}, "La2": {"Vzz_1e21_V_per_m2": 7.93, "asymmetry": 0.08, "isotope": "139La", "quadrupole_coupling_size_MHz": 39.5, "highest_NQR_line_MHz": 8.46}, "La3": {"Vzz_1e21_V_per_m2": 18.4, "asymmetry": 0.03, "isotope": "139La", "quadrupole_coupling_size_MHz": 91.8, "highest_NQR_line_MHz": 19.7}, "Co": {"Vzz_1e21_V_per_m2": 14.5, "asymmetry": 0.17, "Vzz_axis": "towards a neighbouring La", "isotope": "59Co", "quadrupole_coupling_size_MHz": 147, "highest_NQR_line_MHz": 31.4}, "Sn1": {"Vzz_1e21_V_per_m2": 9.39, "asymmetry": 0.54}, "Sn2": {"Vzz_1e21_V_per_m2": 13.7, "asymmetry": 0.17}}}, "structure": {"cell": {"a": 6.505, "b": 7.158, "c": 9.674, "beta": 104.04}, "sites": [["La", "2e", 0.2017, 0.25, 0.0848], ["La", "2e", 0.715, 0.25, 0.6079], ["La", "4f", 0.2256, 0.0013, 0.7449], ["Co", "2e", 0.9742, 0.25, 0.8402], ["Sn", "2e", 0.1956, 0.25, 0.4384], ["Sn", "2e", 0.6491, 0.25, 0.9462]], "relaxed_in": "r²SCAN", "starting_structure": "a calculated one from the Alexandria database"}, "ground_state": {"method": "r²SCAN", "program": "dft", "energy_above_hull_meV_per_atom": 62, "magnetic_order": "none"}, "notes_on_the_results": {"notes": ["By Löwdin's projections, Co's d orbitals hold 7.96 electrons, and dxy + dx²−y² − (dxz + dyz)/2 − dz² is +0.04, with z along the axis of Vzz. These counts move charge from anions to cations, so they compare only between sites with like neighbours, and to about 0.03 electron. A positive imbalance makes Vzz more positive, but uneven p orbitals, which aren't counted, often outweigh it.", "At La1, La2, La3, Sn1 and Sn2, a coarser mesh of k-points may change the gradient by up to a quarter, or by 0.04 × 10²¹ V/m² where it is small."]}, "run_times": {"this_property": ["r²SCAN single point with electric field gradients, 2 runs (14 atoms): 25 s (216 k-points) and 35 s (420 k-points) on 16 vCPUs (AMD EPYC).", "r²SCAN single point (14 atoms, 216 k-points): 42 s on 16 vCPUs (AMD EPYC).", "Together these used 27 vCPU-minutes."]}}